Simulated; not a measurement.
{"formula": "C30H35N3O4", "space_group": "P1", "property": "band gap", "method": {"name": "HSE06, without phonons or spin–orbit coupling, but for the values that name the coupling", "program": "dft", "known_error": "In our tests on crystals of molecules or rare-gas atoms, HSE06's gap was 2 to 4.6 eV narrower than our G₀W₀'s and 3.8 narrower than one measured band gap, though 0.3 above one edge of absorption."}, "notes": ["Coordinates of k are in the reciprocal axes of the conventional cell."], "structure": {"cell": {"a": 7.16, "b": 9.387, "c": 9.357, "alpha": 103.71, "beta": 93.49, "gamma": 94.05}, "sites": [["C", "1a", 0, 0, 0], ["C", "1a", 0.003, 0.1302, 0.9297], ["C", "1a", 0.0949, 0.4909, 0.6982], ["C", "1a", 0.1347, 0.4552, 0.9485], ["C", "1a", 0.1551, 0.3647, 0.1861], ["C", "1a", 0.1756, 0.6198, 0.0333], ["C", "1a", 0.2225, 0.3477, 0.0317], ["C", "1a", 0.2784, 0.3019, 0.2852], ["C", "1a", 0.3663, 0.6565, 0.1175], ["C", "1a", 0.4001, 0.4476, 0.7942], ["C", "1a", 0.3952, 0.8587, 0.7145], ["C", "1a", 0.4344, 0.384, 0.0406], ["C", "1a", 0.441, 0.795, 0.201], ["C", "1a", 0.4598, 0.2795, 0.269], ["C", "1a", 0.4606, 0.7516, 0.6039], ["C", "1a", 0.4764, 0.5423, 0.1199], ["C", "1a", 0.5021, 0.3576, 0.8843], ["C", "1a", 0.5062, 0.9178, 0.8458], ["C", "1a", 0.5558, 0.3127, 0.1403], ["C", "1a", 0.5727, 0.2238, 0.3751], ["C", "1a", 0.6185, 0.8132, 0.2774], ["C", "1a", 0.6411, 0.1289, 0.5583], ["C", "1a", 0.638, 0.7043, 0.6249], ["C", "1a", 0.6467, 0.5569, 0.2007], ["C", "1a", 0.6849, 0.8721, 0.8678], ["C", "1a", 0.7274, 0.6948, 0.2774], ["C", "1a", 0.7488, 0.7649, 0.7552], ["C", "1a", 0.7657, 0.2265, 0.3924], ["C", "1a", 0.8036, 0.9303, 0.0109], ["C", "1a", 0.9864, 0.8439, 0.4199], ["H", "1a", -0.0181, 0.4302, 0.9368], ["H", "1a", 0.0114, 0.3143, 0.176], ["H", "1a", 0.086, 0.9184, 0.9383], ["H", "1a", 0.0706, 0.0375, 0.1114], ["H", "1a", 0.0666, 0.6483, 0.1099], ["H", "1a", 0.1303, 0.8295, 0.4539], ["H", "1a", 0.129, 0.4441, 0.5853], ["H", "1a", 0.132, 0.6103, 0.7215], ["H", "1a", 0.1422, 0.4809, 0.238], ["H", "1a", 0.1764, 0.2274, 0.6918], ["H", "1a", 0.1595, 0.6883, 0.9543], ["H", "1a", 0.2173, 0.2755, 0.3804], ["H", "1a", 0.2732, 0.1421, 0.5538], ["H", "1a", 0.2593, 0.8997, 0.6988], ["H", "1a", 0.3629, 0.8912, 0.2079], ["H", "1a", 0.3758, 0.7048, 0.5011], ["H", "1a", 0.433, 0.4152, 0.6788], ["H", "1a", 0.4462, 0.5656, 0.8342], ["H", "1a", 0.4518, 1, 0.9317], ["H", "1a", 0.4769, 0.2404, 0.8308], ["H", "1a", 0.618, 0.2161, 0.079], ["H", "1a", 0.631, 0.0747, 0.6477], ["H", "1a", 0.6534, 0.3886, 0.892], ["H", "1a", 0.6723, 0.9224, 0.3388], ["H", "1a", 0.6898, 0.6201, 0.5397], ["H", "1a", 0.7275, 1.009, 0.0864], ["H", "1a", 0.8191, 0.8391, 0.0639], ["H", "1a", 0.8742, 0.2708, 0.3367], ["H", "1a", 0.8869, 0.7279, 0.7708], ["H", "1a", 0.942, 0.1516, 0.547], ["H", "1a", 0.9125, 0.89, 0.5166], ["H", "1a", 0.9033, 0.2078, -0.0218], ["H", "1a", 0.9622, 0.0938, 0.811], ["H", "1a", 0.9437, 0.4701, 0.7037], ["H", "1a", 0.9877, 0.9189, 0.3463], ["O", "1a", 0.1594, 0.1387, 0.6085], ["O", "1a", 0.1896, 0.1988, 0.9477], ["O", "1a", 0.7174, 0.4245, 0.1959], ["O", "1a", 0.9024, 0.7016, 0.3455], ["N", "1a", 0.1963, 0.4202, 0.7976], ["N", "1a", 0.4968, 0.1617, 0.481], ["N", "1a", 0.8061, 0.1666, 0.5089]], "relaxed_in": "r²SCAN+rVV10", "starting_structure": "a measured one from the Crystallography Open Database"}, "values": {"band_gap_eV": 4.39, "gap_type": "indirect, but nearly direct", "valence_top_at": "zone-boundary point k = (0.5, −0.5, 0)", "conduction_bottom_at": "zone-boundary point k = (0, 0.5, −0.5)", "least_direct_gap_eV": 4.42, "least_direct_gap_at": "zone-boundary point k = (0, 0.5, −0.5)", "band_gap_with_spin_orbit_eV": 4.39}, "ground_state": {"method": "r²SCAN+rVV10", "program": "dft", "energy_above_hull_meV_per_atom": 176, "band_gap_eV": 3.5, "magnetic_order": "none"}, "notes_on_the_results": {"notes": ["Spin–orbit coupling doesn't change the gap in r²SCAN on this structure, and so is taken not to change HSE06's.", "The remaining notes are on the crystal's structure and ground state.", "Its volume ends 6% smaller than in the measured structure from which it began. The calculation leaves out thermal and zero-point expansion."]}, "run_times": {"this_property": ["HSE06 single point with band energies (72 atoms, 12 k-points, bands at 6 k-points): 41 s on 32 vCPUs (Intel Xeon).", "r²SCAN single point, 2 runs (72 atoms): 7 s (18 k-points) and 54 s (72 k-points) on 16 vCPUs.", "r²SCAN single point with band energies, 3 runs (72 atoms, 18 k-points): from 13 s (bands at 29 k-points) to 67 s (bands at 76 k-points) on 16 vCPUs, summing to 1.8 min.", "r²SCAN+SOC single point with band energies (72 atoms, 18 k-points, with a search for the band edges over many further k-points): 3.4 min on 16 vCPUs (Intel Xeon).", "Together these used 2.0 vCPU-hours.", "Of these, the runs added for a study of the band edges with spin–orbit coupling (methods run: r²SCAN, r²SCAN+SOC) used 99 vCPU-minutes.", "A calculation may also rest on runs that weren't added for it."]}}